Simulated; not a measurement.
{"formula": "K2Pu2F7", "space_group": "Cmmm", "property": "relaxed structure and formation energy", "method": {"name": "r²SCAN", "program": "dft", "known_error": "On compounds of Pa to Cm in our tests, with or without rVV10, it missed over 50 measured formation enthalpies by 0.07 to 0.08 eV per atom and 147 volumes by 2.2% on average."}, "notes": ["A learned potential took the relaxation's first steps, and DFT finished it. No distortion of lower symmetry was looked for, except any that an order of spins or orbitals brings, so the crystal may be unstable against one.", "The values with spin–orbit coupling rest on a further run, with no atom moved and the spins started along c. All the others leave it out. With Pa to Cm we haven't tested the coupling's effect on the formation energy against measurement, and it can differ much between functionals and between programs.", "The hull is built from a list of measured and predicted phases of these elements, in the same method. Most of those were relaxed by a learned potential and then loosely by DFT, which in a few left the potential's cell as it was.", "In our tests the cohesive energies of Th to Cm missed by up to 1 eV per atom.", "The density takes Pu's mass number as 244.", "The states at the Fermi level are averaged over about 0.1 eV.", "A label such as F1 counts that element's sites, in the structure's order.", "The formation energy is relative to bcc K, distorted δ-Pu (not its usual form, antiferromagnetic in r²SCAN, unlike the real metal) and F₂ molecules.", "Our list of phases has no other structure of this formula, so none was compared.", "A partly filled 5f shell has several states in r²SCAN, and a calculation can end in one that is up to 0.1 eV per atom above the lowest, with another gap and another ranking of the magnetic orders. In our tests, r²SCAN's volumes for metals with moments on plutonium ran from 6% too small to 10% too large.", "The moments on plutonium are the spins alone, without the orbital moment, which opposes the spin and is usually as large or larger. The real moments on plutonium, and their order, may be quite different, and in many such metals they vanish. With five 5f electrons plutonium's real moment is about 1 μB at most, and with six it is zero, so a larger spin here doesn't mean a larger real moment.", "Plutonium has no stable isotope, so this crystal is radioactive.", "DFT can miss strong correlation in the 5f bands of plutonium, so the real states at the Fermi level may be quite different.", "Without a U, r²SCAN can turn an insulating oxide or halide with moments into a metal.", "r²SCAN can give a metal moments that are too large, or that the real one lacks, and can choose the wrong order."], "caution": "Some of these results are doubtful; see the notes after them.", "values": {"formation_energy_eV_per_atom": -3.579, "energy_above_hull_meV_per_atom": 56, "cohesive_energy_eV_per_atom": 4.88, "band_gap_eV": 0.0, "states_at_fermi_level_per_eV_per_atom": 0.55, "unenhanced_sommerfeld_coefficient_mJ_per_K2_per_mol_of_atoms": 1.3, "density_g_per_cm3": 5.61, "volume_Å3_per_atom": 18.83, "magnetic_order": "ferromagnetic", "kind_of_order_is_decided_in_this_method": false, "net_moment_μB_per_formula_unit": 10.99, "formation_energy_with_spin_orbit_eV_per_atom": -3.537, "band_gap_with_spin_orbit_eV": 0.0, "states_at_fermi_level_with_spin_orbit_per_eV_per_atom": 0.64, "dimensions_of_bonding": 3, "is_polar": false, "nearest_neighbours_Å": {"Pu–F": 2.38, "K–F": 2.55}, "neighbours": {"K": "6 F (2 at 2.55 and 4 at 2.71 Å)", "Pu": "7 F (1 at 2.38, 2 at 2.41 and 4 at 2.43 Å)", "F1": "2 Pu at 2.38 Å (180° apart)", "F2": "2 Pu at 2.41 Å and 2 K at 2.55 Å", "F3": "2 Pu at 2.43 Å (110° apart) and 2 K at 2.71 Å"}, "shortest_distances_of_other_pairs_Å": {"Pu–Pu": 3.87, "K–K": 3.92}, "lowest_mixture_of_other_formulas": [{"formula": "KPuF4", "space_group": "Pnma", "share_of_atoms": 0.909, "formation_energy_eV_per_atom": -3.803, "structure_is_by_analogy": true}, {"formula": "KF", "space_group": "Fm-3m", "share_of_atoms": 0.061, "formation_energy_eV_per_atom": -2.929, "structure_is_from": "the Materials Project"}, {"formula": "Pu", "space_group": "C2/m", "share_of_atoms": 0.03, "formation_energy_eV_per_atom": -0.025, "lies_below_the_elements_reference": true, "structure_is_from": "the Materials Project"}], "energy_above_that_mixture_meV_per_atom": 56}, "structure": {"cell": {"a": 7.881, "b": 8.641, "c": 6.083}, "sites": [["K", "4g", 0.2511, 0, 0], ["Pu", "4j", 0, 0.2242, 0.5], ["F", "2c", 0.5, 0, 0.5], ["F", "4k", 0, 0, 0.2657], ["F", "8m", 0.25, 0.25, 0.2698]], "relaxed_in": "r²SCAN", "before_relaxation": {"source": "a calculated one from the Alexandria database", "space_group": "Cmmm", "cell": {"a": 7.9, "b": 8.693, "c": 6.219}, "sites": [["K", "4g", 0.2488, 0, 0], ["Pu", "4j", 0, 0.2251, 0.5], ["F", "2c", 0.5, 0, 0.5], ["F", "4k", 0, 0, 0.2721], ["F", "8m", 0.25, 0.25, 0.2712]]}}, "notes_on_the_results": {"notes": ["Through its 7 F, Pu shares edges with 3 Pu, and a corner with 1 Pu. That count leaves out K.", "The magnetic order is undecided, since the lowest states are too close to rank with confidence."]}, "run_times": {"relaxation_and_ground_state": ["The learned potential PET-OMat, first guess at the structure, which DFT may not use (11 atoms): 13 s on 4 vCPUs (AMD EPYC).", "r²SCAN single point, 6 runs (11 atoms, spin-polarised): from 13 s (48 k-points) to 55 s (96 k-points, light settings) on 4 vCPUs, summing to 3.1 min.", "r²SCAN single point, 14 runs (spin-polarised): from 6 s to 94 s (both of those: 22 atoms, 48 k-points, light settings) on 16 vCPUs, summing to 6.6 min.", "r²SCAN relaxation (11 atoms, 192 k-points, spin-polarised, 7 steps): 72 s on 16 vCPUs (Intel Xeon).", "r²SCAN single point with band energies, 2 runs (11 atoms, 480 k-points, spin-polarised): 25 s (bands at 22 k-points) and 84 s (bands at 197 k-points) on 16 vCPUs.", "r²SCAN single point with density of states (11 atoms, 108 k-points, 864-point k-mesh for the density of states, spin-polarised): 20 s on 16 vCPUs (Intel Xeon).", "r²SCAN+SOC single point with density of states (11 atoms, 108 k-points, 864-point k-mesh for the density of states): 3.5 min on 16 vCPUs (Intel Xeon).", "Together these used 3.8 vCPU-hours."]}}